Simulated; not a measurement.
{"formula": "ReCl3", "space_group": "R-3m", "property": "relaxed structure and ground state", "method": {"name": "r²SCAN+rVV10", "program": "dft", "spin_orbit_shift_from": {"band gap": "r²SCAN+rVV10+SOC", "formation energy": "r²SCAN+rVV10+SOC"}, "in_general": "The crystal is relaxed with density functional theory in a plane-wave PAW code, using r²SCAN+rVV10, with spin. That is r²SCAN, a meta-GGA functional, with the nonlocal rVV10 term for dispersion forces. DFT starts from a learned potential's guess (PET-MAD or PET-OMat) where that lies near the starting structure, and from the starting structure too where the guess goes far. A few collinear magnetic orders are tried wherever a moment survives, and the relaxation keeps the starting symmetry unless such an order lowers it. All this is at 0 K, for perfectly ordered crystals, without zero-point energy, spin–orbit coupling or a Hubbard U."}, "values": {"volume_Å3_per_atom": 25.48, "density_g_per_cm3": 4.77, "formation_energy_eV_per_atom": -0.916, "cohesive_energy_eV_per_atom": 3.9, "band_gap_eV": 1.01, "least_direct_gap_eV": 1.04, "formation_energy_with_spin_orbit_eV_per_atom": -0.9, "band_gap_with_spin_orbit_eV": 0.98, "magnetic_order": "none"}, "structure": {"cell": {"a": 10.215, "c": 20.3}, "sites": [["Re", "18h", 0.0787, 0.9213, 0.2742], ["Cl", "18h", 0.1059, 0.8941, 0.1657], ["Cl", "18h", 0.1059, 0.8941, 0.3887], ["Cl", "18h", 0.1569, 0.8431, 0.7235]], "relaxed_in": "r²SCAN+rVV10", "starting_structure": "a measured one from the Crystallography Open Database", "before_relaxation": {"space_group": "R-3m", "cell": {"a": 10.33, "c": 20.36}, "sites": [["Re", "18h", 0.0803, 0.9197, 0.2738], ["Cl", "18h", 0.0957, 0.9043, 0.1622], ["Cl", "18h", 0.1041, 0.8959, 0.3898], ["Cl", "18h", 0.1585, 0.8415, 0.7213]]}}, "measured": ["Measured at an unlisted temperature: a = 10.330 Å and c = 20.360 Å (Cotton and Mague, Inorganic Chemistry 3, 1402, 1964; COD 4343759). The relaxed volume is 2.5% smaller. In the measured cell, the relaxed fractional coordinates put every atom within 0.20 Å of its measured place."], "notes_on_the_results": {"notes": ["Relaxed ReCl₃: space group R-3m, 24 atoms in the primitive cell, 25.48 Å³ per atom, 4.77 g/cm³", "Neighbours: Re has 5 Cl at 2.25 to 2.63 Å and 2 Re at 2.41 Å. Cl1 has 1 Re at 2.25 Å. Cl2 has 2 Re at 2.37 and 2.63 Å (103° apart). Cl3 has 2 Re at 2.40 Å (60° apart).", "The strongest bonds, judged by their lengths, form layers, and the shortest contact between those is Cl–Cl at 3.51 Å.", "DFT ends in this structure both from the starting structure and from a learned potential's guess.", "Formation energy: −0.916 eV per atom, from hcp Re (space group P6_3/mmc) and Cl₂ molecules.", "Magnetism: no moments. No lower state came from starting with parallel or opposed spins.", "Band gap (r²SCAN+rVV10): 1.01 eV, indirect, from a point near k = (0.31, 0.34, 0.54) to the zone-boundary point k = (0, 0, 1.5). The least direct gap is 1.04 eV, at a point near k = (0.25, 0.5, 0.4). Here k is in the reciprocal axes of the conventional cell.", "Band gap in r²SCAN+rVV10, with spin–orbit coupling: 0.98 eV, against 1.01 eV without it. With it the gap is direct, or nearly so.", "In r²SCAN+rVV10 the coupling raises the formation energy by 0.016 eV per atom, to −0.900."]}, "run_times": {"this_calculation": ["r²SCAN+rVV10 single point, 5 runs (24 atoms): from 5 s (16 k-points, light settings) to 53 s (16 k-points, spin-polarised, light settings) on 4 vCPUs, summing to 1.9 min.", "r²SCAN+rVV10 relaxation, 2 runs (24 atoms, 3×3×3 k-mesh): 26 s (7 steps) and 32 s (8 steps) on 4 vCPUs (Intel Xeon 6975P-C).", "r²SCAN+rVV10 relaxation (24 atoms, 80 k-points, 2 steps): 3 s on one H100 GPU.", "r²SCAN+rVV10 single point with band energies, 3 runs (24 atoms, 3×3×3 k-mesh): from 6 s (bands at 15 k-points) to 17 s (bands at 26 k-points) on 16 vCPUs, summing to 37 s.", "r²SCAN+rVV10+SOC single point with band energies (24 atoms, 16 k-points, bands at 9 k-points): 14 s on 16 vCPUs (AMD EPYC).", "Together these used 25 vCPU-minutes and 3 s of an H100."]}}